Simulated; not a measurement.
{"formula": "KMnF3", "space_group": "Pm-3m", "property": "orbital make-up of the electronic states", "method": {"name": "r²SCAN+U (U = 1.7 eV on Mn), with Löwdin's projections of the states", "program": "our DFT code", "known_error": "In our tests on eleven compounds of Cr to Ni, VASP's U, which acts on other orbitals than our DFT code's, gave the d states 1 to 9 points more of the valence edge, in one made the lowest empty state another band's, and moved the d states' centre up by up to 0.4 eV and the anion's p down by up to 0.6 in the five where those were compared, while another choice of orbitals often changes a share by 10 to 60% of itself."}, "notes": ["Our DFT code projects the states on free atoms' orbitals, made orthogonal by Löwdin's method, and our own script averages over energy, so counts and shares are approximate.", "A shell's centre is the mean energy of the middle 80% of its filled states, over all its element's atoms, and its marks are the means around their 10% and 90% points. Its count includes its share of the bonds, so a formally empty shell has one too.", "What a shell has below the lowest energy that is counted, as in the 2s bands of N, O and F, is left out, so its count can be short.", "Energies are from the valence-band top, and states are counted down to −12 eV, or −17 for K 3p. A shell may have gaps between its marks, so its centre is a mean and needn't be a level. Weight in a distant band can pull a mark far out, and the centre too.", "The U lowers the filled states of the shell that it acts on and raises the empty ones, so these figures depend on its size.", "The shares of the highest filled and the lowest empty state are means over any states that are degenerate with them. Those within 0.3 eV can differ, since a flatter band nearby can outweigh that state.", "The remaining notes are on the crystal's structure and ground state.", "In our tests on five chlorides and bromides, the gap in r²SCAN with a U was up to 1.5 eV too narrow. We have tested no fluoride, whose gap may be several eV too narrow.", "r²SCAN+U can choose the wrong magnetic order, or give one to a crystal that really has none."], "caution": "Some of these results are doubtful; see the notes after them.", "structure": {"cell": {"a": 4.197}, "sites": [["K", "1a", 0, 0, 0], ["Mn", "1b", 0.5, 0.5, 0.5], ["F", "3c", 0, 0.5, 0.5]], "relaxed_in": "r²SCAN+U (U = 1.7 eV on Mn)", "starting_structure": "a measured one from the Crystallography Open Database"}, "values": {"filled_shells": {"K 3p": {"electrons_per_atom": 6.0, "centre_eV": -12.65, "lower_mark_eV": -12.7, "upper_mark_eV": -12.6}, "Mn 3d": {"electrons_per_atom": 5.2, "centre_eV": -1.57, "lower_mark_eV": -5.1, "upper_mark_eV": 0.0}, "F 2p": {"electrons_per_atom": 5.8, "centre_eV": -4.22, "lower_mark_eV": -5.5, "upper_mark_eV": -2.9}}, "shares_within_0.3_eV_of_the_valence_band_top_percent": {"Mn 3d": 74, "F 2p": 23, "the rest": 3}, "shares_within_0.3_eV_of_the_conduction_band_bottom_percent": {"F 2p": 2, "the rest": 98}, "shares_of_the_highest_filled_state_percent": {"Mn 3d": 72, "F 2p": 26, "the rest": 2}, "shares_of_the_lowest_empty_state_percent": {"the rest": 100}}, "ground_state": {"method": "r²SCAN+U", "program": "our DFT code", "energy_above_hull_meV_per_atom": 0, "magnetic_order": "antiferromagnetic"}, "notes_on_the_results": {"notes": ["The highest energy at which K 3p holds most of the states is −12.54 eV, and the next band begins 6.10 eV above that.", "The rest of the states lies in shells that aren't named, such as most elements' outer s, or in no orbital, as between the atoms. At the conduction-band bottom it is so large that the named shells are a poor description. Most metals' empty p shells aren't projected on, so their neighbours' counts and shares take in part of that weight."]}, "run_times": {"this_property": ["Our DFT code, r²SCAN+U single point with density of states (10 atoms, 5×5×5 k-mesh, 12×12×12 k-mesh for the density of states, spin-polarised): 9 s on 16 vCPUs (AMD EPYC)."]}}